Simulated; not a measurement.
{"formula": "AlH7B2P2O13", "space_group": "C2/c", "property": "orbital make-up of the electronic states", "method": {"name": "r²SCAN, with Löwdin's projections of the states", "program": "our DFT code", "known_error": "In our tests on 61 crystals, our DFT code and VASP agreed within 0.05 eV on a centre and 1 point on a share nine times in ten, but another choice of orbitals often changes a share by 10 to 60% of itself, and typically moves a centre by 0.1 eV, or by 0.3 for an early metal's d and 0.7 for a metal's p."}, "notes": ["Our DFT code projects the states on free atoms' orbitals, made orthogonal by Löwdin's method, and our own script averages over energy, so counts and shares are approximate.", "A shell's centre is the mean energy of the middle 80% of its filled states, over all its element's atoms, and its marks are the means around their 10% and 90% points. Its count includes its share of the bonds, so a formally empty shell has one too.", "What a shell has below the lowest energy that is counted, as in the 2s bands of N, O and F, is left out, so its count can be short.", "Energies are from the valence-band top, and states are counted down to −12 eV. A shell may have gaps between its marks, so its centre is a mean and needn't be a level. Weight in a distant band can pull a mark far out, and the centre too.", "The shares of the highest filled and the lowest empty state are means over any states that are degenerate with them. Those within 0.3 eV can differ, since a flatter band nearby can outweigh that state.", "The remaining notes are on the crystal's structure and ground state.", "The gap in r²SCAN is typically 20 to 30% too narrow, by our tests."], "caution": "Some of these results are doubtful; see the notes after them.", "values": {"filled_shells": {"Al 3p": {"electrons_per_atom": 0.7, "centre_eV": -4.97, "lower_mark_eV": -7.3, "upper_mark_eV": -2.3}, "H 1s": {"electrons_per_atom": 0.4, "centre_eV": -6.65, "lower_mark_eV": -7.8, "upper_mark_eV": -3.8}, "B 2p": {"electrons_per_atom": 1.1, "centre_eV": -6.24, "lower_mark_eV": -8.5, "upper_mark_eV": -3.2}, "P 3p": {"electrons_per_atom": 1.1, "centre_eV": -5.4, "lower_mark_eV": -8.0, "upper_mark_eV": -2.4}, "O 2p": {"electrons_per_atom": 5.0, "centre_eV": -3.27, "lower_mark_eV": -7.5, "upper_mark_eV": -0.6}}, "shares_within_0.3_eV_of_the_valence_band_top_percent": {"O 2p": 98, "the rest": 1}, "shares_within_0.3_eV_of_the_conduction_band_bottom_percent": {"H 1s": 45, "O 2p": 5, "B 2p": 2, "Al 3p": 1, "P 3p": 1, "the rest": 46}, "shares_of_the_highest_filled_state_percent": {"O 2p": 99, "the rest": 1}, "shares_of_the_lowest_empty_state_percent": {"H 1s": 45, "O 2p": 4, "B 2p": 1, "the rest": 49}}, "structure": {"cell": {"a": 19.118, "b": 6.637, "c": 6.894, "beta": 94.84}, "sites": [["Al", "4c", 0.25, 0.25, 0], ["H", "4e", 0, 0.1854, 0.25], ["H", "8f", 0.0194, 0.2836, 0.8538], ["H", "8f", 0.0539, -0.0188, 0.6575], ["H", "8f", 0.183, 0.0263, 0.2012], ["B", "8f", 0.1179, 0.2649, 0.2351], ["P", "8f", 0.1643, 0.3706, 0.6065], ["O", "4e", 0, 0.8022, 0.25], ["O", "8f", 0.051, 0.1659, 0.1592], ["O", "8f", 0.1106, 0.4742, 0.1768], ["O", "8f", 0.1227, 0.2419, 0.4486], ["O", "8f", 0.1868, 0.2253, 0.7705], ["O", "8f", 0.1766, 0.1657, 0.1531], ["O", "8f", 0.2243, 0.4828, 0.5255]], "relaxed_in": "r²SCAN", "starting_structure": "a calculated one from the Open Quantum Materials Database"}, "ground_state": {"method": "r²SCAN", "program": "our DFT code", "energy_above_hull_meV_per_atom": 7, "magnetic_order": "none"}, "notes_on_the_results": {"notes": ["The rest of the states lies in shells that aren't named, such as most elements' outer s, or in no orbital, as between the atoms. At the conduction-band bottom it is so large that the named shells are a poor description.", "The remaining notes are on the crystal's structure and ground state.", "The crystal's relaxation moved far from the starting structure."]}, "run_times": {"this_property": ["Our DFT code, r²SCAN single point with density of states (50 atoms, 4×4×4 k-mesh, 648-point k-mesh for the density of states): 2.2 min on 16 vCPUs (Intel Xeon)."]}}